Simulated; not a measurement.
{"formula": "ScV(PO4)2", "space_group": "C2/m", "property": "lattice thermal conductivity", "of": {"temperature_K": 300}, "method": {"name": "the phonons' Boltzmann equation with three-phonon, four-phonon and isotope scattering but none by spins, and wave-like tunnelling between branches, on forces from r²SCAN+U", "program": "The DFT code, phono3py 4.13 and FourPhonon 1.3, with our own scripts for the force constants", "known_error": "In our test of r²SCAN near 300 K on 44 crystals that are bonded in three dimensions, it lay typically 13% above single crystals' measured values and 50% above polycrystals', and one in ten was off by a factor of 2. None of those was a metal or a magnet, or held hydrogen."}, "notes": ["The conductivity is a mean over directions, for the perfect lattice as it is at 0 K, whether or not that survives to this temperature.", "The force constants were fitted to the forces in 58 randomly displaced supercells, with Born charges found by perturbation theory with PBEsol+U, on the crystal as relaxed in that, with a U of 2.4 eV on V.", "The strongest bonds set the cubic forces' share, which says little of a loosely held atom.", "The carriers' medians are weighted by the heat that each mode carries, and that of the free path needn't be the product of the other two. These medians follow whichever modes still carry the heat, so more scattering can raise them.", "Branches are counted from the lowest at each wavevector.", "The phonons' mesh has 630 wavevectors, and a listed mode's share of the heat is that of all its equivalent wavevectors together. The modes nearest Γ also stand for the longer waves that the mesh misses, so their shares, and those of the lowest frequencies, depend on the mesh.", "Tunnelling between branches is in the conductivity, and is left out of the shares of the heat and of the medians.", "The crystal is taken as perfectly ordered, and any mixing of its elements on one kind of site, as in a solid solution, would usually lower the conductivity, and greatly if their masses differ widely.", "An element's sites are numbered in the order in which the structure lists them.", "The heat capacity and the diffusivity too are the vibrations' alone.", "Wavevectors q are in the reciprocal axes of the conventional cell.", "The remaining notes are on the crystal's structure and ground state.", "In our tests on oxides, the gap in r²SCAN with a U missed measured ones by 0.5 eV on average, and was about as often too wide as too narrow.", "r²SCAN+U can choose the wrong magnetic order, or give one to a crystal that really has none."], "structure": {"cell": {"a": 7.895, "b": 5.27, "c": 6.491, "beta": 90.73}, "sites": [["Sc", "2a", 0, 0, 0], ["V", "2c", 0, 0, 0.5], ["P", "4i", 0.3519, 0, 0.7425], ["O", "4i", 0.2413, 0, 0.5491], ["O", "4i", 0.2523, 0, 0.9401], ["O", "8j", 0.0338, 0.2577, 0.2588]], "relaxed_in": "r²SCAN+U (U = 1 eV on V)", "starting_structure": "a calculated one from the Alexandria database"}, "values": {"conductivity_W_per_m_K": 12, "conductivity_by_axis_W_per_m_K": {"a": 9.9, "b": 16, "c": 11}, "isotopically_pure_conductivity_W_per_m_K": 12, "conductivity_in_100_nm_grains_W_per_m_K": 8.1, "conductivity_by_axis_within_one_100_nm_grain_W_per_m_K": {"a": 6.2, "b": 10, "c": 7.5}, "frequency_below_which_heat_is_carried_in_100_nm_grains_cm-1": {"50%": 123, "90%": 283}, "percent_of_heat_by_the_lowest_three_branches_in_100_nm_grains": 64, "lattice_thermal_diffusivity_mm2_per_s": 5.2, "isochoric_heat_capacity_MJ_per_m3_K": 2.37, "heat_carriers": {"median_free_path_nm": 39, "median_speed_km_per_s": 4.0, "median_lifetime_ps": 8.5, "percent_of_heat_capacity_that_carries_half_the_heat": 1.4}, "frequency_below_which_heat_is_carried_cm-1": {"50%": 94, "90%": 240}, "percent_of_heat_by_frequency_cm-1": {"0 to 50": 20, "50 to 100": 34, "100 to 150": 22, "150 to 200": 10, "200 to 250": 5, "250 to 300": 3, "300 to 350": 2, "over 350": 4}, "percent_of_heat_by_branch": {"1": 28, "2": 25, "3": 23, "4": 5, "5": 2, "6": 3, "7 to 36": 15}, "modes_that_carry_the_most_heat": [{"branch": 1, "at": "q = (0, 1/9, 1/7)", "equivalent_wavevectors": 4, "frequency_cm-1": 42, "speed_km_per_s": 4.1, "lifetime_ps": 72, "percent_of_heat": 2.9}, {"branch": 3, "at": "q = (0, 1/9, 0)", "equivalent_wavevectors": 2, "frequency_cm-1": 64, "speed_km_per_s": 8.9, "lifetime_ps": 23, "percent_of_heat": 2.4}, {"branch": 3, "at": "q = (0, 0, 1/7)", "equivalent_wavevectors": 2, "frequency_cm-1": 49, "speed_km_per_s": 6.5, "lifetime_ps": 38, "percent_of_heat": 2.2}, {"branch": 3, "at": "q = (1/5, 0, 0)", "equivalent_wavevectors": 2, "frequency_cm-1": 56, "speed_km_per_s": 6.7, "lifetime_ps": 29, "percent_of_heat": 2.2}, {"branch": 1, "at": "q = (1/5, 1/9, 0)", "equivalent_wavevectors": 4, "frequency_cm-1": 46, "speed_km_per_s": 4.2, "lifetime_ps": 47, "percent_of_heat": 2.2}, {"branch": 3, "at": "q = (1/5, 1/9, 0)", "equivalent_wavevectors": 4, "frequency_cm-1": 82, "speed_km_per_s": 7.7, "lifetime_ps": 12, "percent_of_heat": 1.9}, {"branch": 2, "at": "q = (0, 0, 1/7)", "equivalent_wavevectors": 2, "frequency_cm-1": 36, "speed_km_per_s": 4.9, "lifetime_ps": 51, "percent_of_heat": 1.8}, {"branch": 1, "at": "q = (0, 1/9, 0)", "equivalent_wavevectors": 2, "frequency_cm-1": 29, "speed_km_per_s": 4.1, "lifetime_ps": 69, "percent_of_heat": 1.6}], "heat_capacity_weighted_anharmonic_linewidth_percent_of_frequency": 1.3, "cubic_forces_at_classical_thermal_displacements_percent_of_harmonic": 13, "four_phonon_percent_of_heat_carrying_phonons_scattering": 4, "tunnelling_percent_of_conductivity": 3}, "ground_state": {"method": "r²SCAN+U", "program": "dft", "energy_above_hull_meV_per_atom": 31, "magnetic_order": "antiferromagnetic"}, "notes_on_the_results": {"notes": ["The forces are those of the antiferromagnetic state that was calculated, at 0 K. Its spins or orbitals then have less symmetry than the crystal, so the fit averages the force constants over their domains, and misses the harmonic forces by 0.3%. Heat that the spins carry is left out, and so is their scattering of phonons. That scattering would lower the lattice's part, above all where the spins are disordered. In our test at 300 K, MnF₂, MnO and MnTe, and NiO and Fe₂O₃ with a U, came out at 0.7 to 1.4 times their measured conductivities, but Cr₂O₃ at 3.4 times.", "The conductivity would be 4% higher without four-phonon scattering, and unchanged in the relaxation-time approximation.", "Our own correction for the longest sound waves, which phono3py's mesh samples poorly, gives 13% of the conductivity.", "The grains' walls are taken to scatter every phonon. The conductivity in grains includes 0.34 W/(m K) of tunnelling, which was calculated again with the walls' scattering added to the modes' widths. The values by axis within one grain include tunnelling.", "By the fitted force constants, the lowest optical mode at Γ is 147 cm⁻¹, moving the atoms mostly along b, with 58% of its kinetic energy on O (35% on O2 and 22% on O3) and 40% on Sc; and the lowest mode of the waves that double the cell, at q = (1, 0, 1/2), is 87 cm⁻¹, moving the atoms mostly along b, with 50% of its kinetic energy on Sc, 39% on O (28% on O3 and 11% on O1) and 12% on P. A mode can be low because its atoms are heavy, so these shares needn't show which atom is held most loosely.", "A separate calculation of its harmonic spectrum, by frozen waves, found no imaginary mode at its own wavevectors."]}, "run_times": {"this_property": ["Drawing of randomly displaced supercells: 2 s on 4 vCPUs (AMD EPYC).", "r²SCAN+U single point, 62 runs (spin-polarised): from 30 s (72 atoms, 2×2×2 k-mesh) to 4.4 min (120 atoms, 18 k-points) on 16 vCPUs, summing to 75 min.", "PBEsol+U single point, 3 runs (24 atoms, spin-polarised): from 10 s (45 k-points) to 26 s (160 k-points) on 16 vCPUs (AMD EPYC), summing to 46 s.", "PBEsol+U single point, 2 runs (24 atoms, 24 k-points, spin-polarised, light settings): 12 to 15 s each on 4 vCPUs (AMD EPYC).", "PBEsol+U search for the lowest filling of the orbitals, 2 runs (24 atoms, 12 k-points, spin-polarised, light settings): 7 to 50 s each on 4 vCPUs (AMD EPYC).", "PBEsol+U relaxation (24 atoms, 45 k-points, spin-polarised, 6 steps): 22 s on 16 vCPUs (AMD EPYC).", "PBEsol+U single point with band energies, 2 runs (24 atoms, 160 k-points, spin-polarised): 21 s (bands at 68 k-points) and 36 s (bands at 170 k-points) on 16 vCPUs (AMD EPYC).", "PBEsol+U DFPT permittivity and Born charges with their ground state (24 atoms, 72 k-points, further k-points of its own for the field's response, spin-polarised): 1.9 min on 16 vCPUs (AMD EPYC).", "phono3py and FourPhonon, phonon Boltzmann transport with three-phonon scattering and randomly sampled four-phonon processes, after a fit of force constants to given forces (12 atoms, 630 three-phonon q-points): 5.5 min on 16 vCPUs (AMD EPYC).", "Together these used 23 vCPU-hours."]}}